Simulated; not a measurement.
{"formula": "K3Na3ScCl8", "space_group": "R-3m", "property": "refractive index and optical absorption", "method": {"name": "r²SCAN+rVV10 by independent particles, moved to HSE06's gap, without excitons, local fields, phonons or spin–orbit coupling", "program": "dft", "known_error": "We have no test on magnets, and in our tests on 54 other crystals with direct gaps over 1.2 eV, it missed the refractive index measured below the gap by 3% on average."}, "notes": ["The onsets share the error of HSE06's gap. We have no test on such magnets, and in our tests on 44 magnetic insulators of 3d metals HSE06 missed the measured gap by 0.7 eV on average.", "The remaining notes are on the crystal's structure and ground state.", "Without a U, the gap in r²SCAN+rVV10 of a compound with moments on an open d shell can be several times too narrow.", "r²SCAN+rVV10 can choose the wrong magnetic order, or give one to a crystal that really has none."], "caution": "Some of these results are doubtful; see the notes after them.", "values": {"refractive_index_at_long_wavelengths": 1.6, "electronic_permittivity": 2.56, "refractive_index_at_589_nm": 1.64, "refractive_index_at_589_nm_by_polarisation": {"across c": 1.63, "along c": 1.66}, "birefringence_at_long_wavelengths": 0.029, "birefringence_at_589_nm": 0.049, "abbe_number": null, "onset_of_direct_absorption_at_1_per_μm_eV": 1.76, "onset_above_band_gap_eV": 0.09, "onset_of_direct_absorption_at_10_per_μm_eV": 7.01, "direct_absorption_at_589_nm_per_μm": 0.17, "efficiency_of_an_ideal_solar_cell_0.5_μm_thick_by_direct_absorption_percent": 7.8}, "structure": {"cell": {"a": 8.141, "c": 20.988}, "sites": [["K", "9d", 0.5, 0, 0.5], ["Na", "9e", 0.5, 0, 0], ["Sc", "3a", 0, 0, 0], ["Cl", "6c", 0, 0, 0.2597], ["Cl", "18h", 0.1576, 0.8424, 0.0678]], "relaxed_in": "r²SCAN+rVV10", "starting_structure": "a calculated one from the Alexandria database"}, "ground_state": {"method": "r²SCAN+rVV10", "program": "dft", "energy_above_hull_meV_per_atom": 51, "magnetic_order": "antiferromagnetic", "kind_of_order_is_decided_in_this_method": false}, "notes_on_the_results": {"notes": ["Every transition is moved up by 0.97 eV, which makes the least direct gap 1.73 eV, as in HSE06. The band gap in HSE06 is 1.67 eV, and without phonons nothing is absorbed between the two.", "The transition across r²SCAN+rVV10's least direct gap is forbidden or nearly so: its Kane energy 2|p|²/m is under 0.01 eV. No transition at that point up to 3.0 eV higher has a mean Kane energy of 1 eV.", "Some polarisation reaches 1 per μm at 1.75 eV, and each has done so by 2.16 eV. But they don't all reach it at once until 2.89 eV. By axis, it is first reached at 1.77 eV across c and 1.76 eV along c.", "Up to 9 eV, the mean ε₂, smoothed by 0.1 eV, has peaks of 0.31 at 4.4 eV and 1.5 at 7.6 eV.", "Light of 589 nm lies above the direct gap, so the index there is the real part of a complex one, which we haven't tested and which can change fast with the wavelength. The mean index rises by 0.0177 from 656 to 486 nm, for an Abbe number of 36.2, which doesn't count, since the crystal absorbs at or near those wavelengths.", "Sunlight (AM1.5G) offers 23.3 mA/cm² above the band gap of 1.67 eV, of which a film 500 nm thick on a mirror, with no reflection at its front, absorbs 6.4 by direct transitions. With only the radiative loss of a perfect absorber with that gap, a film's efficiency would be 7.8%. That is as uncertain as the absorption near the edge.", "The shift exceeds the gap that it corrects, so the strength of the absorption near the edge is uncertain. Where that absorption is strong, the index is uncertain too, even at long wavelengths. In a magnet one shift for all transitions is crude, and those within an ion's own shell, which colour many such crystals, are missing.", "The order of its spins splits polarisations that the given structure makes alike, so the spread of the onsets is unsure, and the birefringence may owe something to that order.", "The remaining notes are on the crystal's structure and ground state.", "The magnetic order is undecided, since the lowest states are too close to rank with confidence. The spins lie 8.1 Å or more apart and hardly couple, so they would be paramagnetic at all but the lowest temperatures."]}, "run_times": {"this_property": ["HSE06 single point with band energies (30 atoms, 8 k-points, bands at 5 k-points, spin-polarised): 76 s on 32 vCPUs (Intel Xeon).", "r²SCAN+rVV10 single point with independent-particle optics (30 atoms, 64 k-points, 275 bands, k·p interpolation between the k-points, spin-polarised): 3.5 min on 16 vCPUs (Intel Xeon).", "r²SCAN+rVV10 single point with independent-particle optics (30 atoms, 64 k-points, 1 k-point for the optics, 56 empty bands, spin-polarised): 92 s on 16 vCPUs (Intel Xeon).", "Together these used 2.0 vCPU-hours."]}}